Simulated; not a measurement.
{"formula": "CsTaMoO6", "space_group": "Imma", "property": "electric field gradients and quadrupole couplings", "method": {"name": "r²SCAN", "program": "dft", "known_error": "In our tests on 74 crystals, 83 quadrupole couplings of various elements lay typically 10% from the measured ones, and within 25% four times in five, though small ones can be far off."}, "notes": ["The gradients are for atoms at rest. Vzz is the tensor's principal value of largest size. A coupling is the size of eQVzz/h, for the isotope's tabulated quadrupole moment Q (Stone, IAEA, INDC(NDS)-0833, 2021). A site's number counts its element's sites in the structure's order.", "Spin–orbit coupling is left out, which can move the gradients at and beside Ta. In our tests it moved some heavy elements' by next to nothing, and Bi's in Bi₂Se₃ by over half.", "The remaining notes are on the crystal's structure and ground state.", "The gap in r²SCAN is typically 20 to 30% too narrow, by our tests."], "values": {"sites": {"Cs": {"Vzz_1e21_V_per_m2": 0.38, "asymmetry": 0.03, "isotope": "133Cs", "quadrupole_coupling_size_MHz": 0.031, "highest_NQR_line_MHz": 0.007}, "Ta": {"Vzz_1e21_V_per_m2": -14.7, "asymmetry": 0.58, "isotope": "181Ta", "quadrupole_coupling_size_MHz": 1127, "highest_NQR_line_MHz": 233}, "Mo": {"Vzz_1e21_V_per_m2": 5.91, "asymmetry": 0.59, "isotope": "95Mo", "quadrupole_coupling_size_MHz": 3.14, "highest_NQR_line_MHz": 0.89}, "O1": {"Vzz_1e21_V_per_m2": 2.66, "asymmetry": 0.17, "Vzz_axis": "along a", "isotope": "17O", "quadrupole_coupling_size_MHz": 1.65, "highest_NQR_line_MHz": 0.492}, "O2": {"Vzz_1e21_V_per_m2": -0.63, "asymmetry": 0.24, "Vzz_axis": "along c", "isotope": "17O", "quadrupole_coupling_size_MHz": 0.392, "highest_NQR_line_MHz": 0.116}, "O3": {"Vzz_1e21_V_per_m2": -1.88, "asymmetry": 0.49, "Vzz_axis": "at 77° to its shortest bond (to Mo)", "isotope": "17O", "quadrupole_coupling_size_MHz": 1.16, "highest_NQR_line_MHz": 0.335}}}, "structure": {"cell": {"a": 7.305, "b": 7.373, "c": 10.393}, "sites": [["Cs", "4e", 0, 0.25, 0.6268], ["Ta", "4a", 0, 0, 0], ["Mo", "4c", 0.25, 0.25, 0.25], ["O", "4e", 0, 0.25, 0.3066], ["O", "4e", 0, 0.25, 0.9362], ["O", "16j", 0.1891, 0.069, 0.1276]], "relaxed_in": "r²SCAN", "starting_structure": "a calculated one from the Alexandria database"}, "ground_state": {"method": "r²SCAN", "program": "dft", "energy_above_hull_meV_per_atom": 0, "magnetic_order": "none"}, "notes_on_the_results": {"notes": ["By Löwdin's projections, O1's p orbital along the axis of Vzz holds 1.58 electrons, and the two across it 1.63 each on average; O2's p orbital along the axis of Vzz holds 1.66 electrons, and the two across it 1.64 each on average; O3's p orbital along the axis of Vzz holds 1.65 electrons, and the two across it 1.61 each on average. These counts move charge from anions to cations, so they compare only between sites with like neighbours, and to about 0.03 electron. In our tests an imbalance of under 0.2 electron followed the gradient poorly."]}, "run_times": {"this_property": ["r²SCAN single point with electric field gradients (18 atoms, 5×5×5 k-mesh): 25 s on 4 vCPUs (Intel Xeon).", "r²SCAN single point (18 atoms, 5×5×5 k-mesh): 26 s on 4 vCPUs (Intel Xeon).", "Together these used 3.4 vCPU-minutes."]}}